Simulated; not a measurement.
{"formula": "Ca3In2P4", "space_group": "Pnnm", "property": "surface energy and band edges", "of": {"face": "(1 1 0)", "termination": "P, with In at 0.26 Å, Ca at 0.76 Å and P at 1.66 Å beneath it as cut"}, "method": {"name": "r²SCAN on a slab, with HSE06 for the band edges that are marked so", "program": "dft", "known_error": "In our tests on ten faces, ionisation energies were on average 0.4 eV off in HSE06 and 0.8 in r²SCAN, and up to 1.1 and 1.7 too low (MgO), and seven faces' affinities 0.3 and 0.4 eV off on average, and up to 0.9 and 1.2; the surface energy is untested."}, "notes": ["The band edges are the crystal's own, and leave out the face's states in the gap.", "The cut isn't flat, but goes round some atoms.", "The cut breaks 8.4 Ca–P (3.12 to 3.33 Å) and 5.6 In–P (2.56 to 2.60 Å) bonds per nm², for the two new faces together.", "The slab is bare and stoichiometric. A learned potential (PET-OMat) chose its cut and starting positions, from which r²SCAN relaxed it, with its middle held. A reconstruction may have been missed.", "The remaining notes are on the crystal's structure and ground state.", "The gap in r²SCAN is typically 20 to 30% too narrow, by our tests."], "caution": "The crystal's structure or ground state is in some doubt; see the notes after the results.", "structure": {"cell": {"a": 6.523, "b": 15.802, "c": 4.188}, "sites": [["Ca", "2a", 0, 0, 0], ["Ca", "4g", 0.2711, 0.1953, 0], ["In", "4g", 0.1374, 0.4116, 0], ["P", "4g", 0.2363, 0.8283, 0], ["P", "4g", 0.2528, 0.569, 0]], "relaxed_in": "r²SCAN", "starting_structure": "a calculated one from the Alexandria database", "slab": {"atoms": 54, "thickness_A": 18.1, "surface_cell": {"a": 4.19, "b": 17.1, "gamma": 90.0}}}, "values": {"surface_energy_J_per_m2": 0.74, "ionisation_energy_eV": 4.55, "electron_affinity_eV": 3.39, "ionisation_energy_hse06_eV": 4.69, "electron_affinity_hse06_eV": 3.21, "gap_at_face_eV": 1.05, "filled_surface_states_above_valence_top_eV": 0.1, "tensile_surface_stress_averaged_over_directions_N_per_m": 0.1, "outer_atoms_move_out_from_slab_middle_A": {"P": -0.2}}, "ground_state": {"method": "r²SCAN", "program": "dft", "energy_above_hull_meV_per_atom": 0, "magnetic_order": "none"}, "notes_on_the_results": {"notes": ["The remaining notes are on the crystal's structure and ground state.", "Learned potentials relaxed some other structures of this formula and put them higher, and DFT didn't calculate them, so one may still be lower."]}, "run_times": {"this_property": ["The learned potential PET-OMat, first guess at the structure, which DFT may not use (18 atoms): 9 s on 4 vCPUs (Intel Xeon).", "The learned potential PET-OMat, screening and relaxations of candidate slabs, 4 runs: from 26 s (at most 128 atoms, 1 face) to 5.7 min (at most 128 atoms, 13 faces) on 16 vCPUs, summing to 11 min.", "r²SCAN relaxation in a fixed cell, 5 runs (cell with vacuum): from 23 s (36 atoms, 4 k-points, 4 steps) to 75 s (108 atoms, 4 k-points, 4 steps) on 16 vCPUs (AMD EPYC), summing to 3.3 min.", "r²SCAN relaxation in a fixed cell (18 atoms, 12 k-points, cell with vacuum, 4 steps): 38 s on 4 vCPUs (Intel Xeon).", "r²SCAN single point, 6 runs (cell with vacuum): from 17 s (72 atoms, 2 k-points) to 56 s (108 atoms, 6 k-points) on 16 vCPUs (AMD EPYC), summing to 3.2 min.", "r²SCAN single point, 6 runs: from 15 s (18 atoms, 6 k-points, cell with vacuum) to 51 s (36 atoms, 24 k-points) on 4 vCPUs, summing to 2.6 min.", "r²SCAN single point with band energies, 3 runs (cell with vacuum): from 59 s (36 atoms, 20 k-points, bands at 26 k-points) to 2.6 min (108 atoms, 6 k-points, bands at 14 k-points) on 16 vCPUs (AMD EPYC), summing to 4.7 min.", "r²SCAN single point with band energies, 2 runs (18 atoms, bands at 1 k-point): 14 s (18 k-points) and 19 s (32 k-points) on 4 vCPUs (Intel Xeon).", "HSE06 single point with band energies (18 atoms, 32 k-points, bands at 1 k-point): 22 s on 32 vCPUs (AMD EPYC).", "HSE06 single point, 3 runs (cell with vacuum): from 20 s (18 atoms, 6 k-points) to 1.8 min (72 atoms, 2 k-points) on 16 vCPUs (AMD EPYC), summing to 2.8 min.", "Together these used 7.2 vCPU-hours.", "These runs were for 3 cuts of its faces together."]}}